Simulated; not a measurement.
{"formula": "Mg8Ag", "space_group": "I4/mmm", "property": "Bader charges", "method": {"name": "r²SCAN, with Bader's analysis of the density", "program": "our DFT code", "known_error": "In our tests on over 100 crystals, our DFT code's and VASP's mean charges of an element differed by 0.01 e in the median, and by about 0.3 e at most, in perchlorates, where our DFT code's match a calculation with all the electrons."}, "notes": ["Sites are numbered by element in the order of the structure's list, and are given only where an element's atoms differ by 0.05 e or more.", "A Bader charge is not an oxidation state: in a salt it's usually smaller, and in an alloy it also counts how the atoms share the space.", "Our own script averages the atoms' charges, and gives any maximum of the density on a bond between two like atoms of a non-metal or metalloid to those atoms.", "Electrons between the atoms, as in an electride, count as an atom's unless the density has a maximum there."], "caution": "The crystal's structure or ground state is in some doubt; see the notes after the results.", "structure": {"cell": {"a": 9.779, "c": 4.021}, "sites": [["Mg", "8h", 0.3403, 0.3403, 0], ["Mg", "8i", 0.3312, 0, 0], ["Ag", "2a", 0, 0, 0]], "relaxed_in": "r²SCAN", "starting_structure": "a calculated one from the Alexandria database"}, "values": {"mean_charges_e": {"Mg": 0.45, "Ag": -3.58}, "charges_of_unlike_sites_e": {"Mg1": 0.67, "Mg2": 0.23}, "mean_basin_volumes_Å3": {"Mg": 17.6, "Ag": 51.7}}, "ground_state": {"method": "r²SCAN", "program": "our DFT code", "energy_above_hull_meV_per_atom": 45, "magnetic_order": "none"}, "notes_on_the_results": {"notes": ["The remaining notes are on the crystal's structure and ground state.", "The crystal's relaxation moved far from the starting structure."]}, "run_times": {"this_property": ["Our DFT code, r²SCAN single point with Bader charges (9 atoms, 648 k-points): 42 s on 4 vCPUs (AMD EPYC)."]}}